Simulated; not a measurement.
{"formula": "SrCu(OH)4·H2O", "space_group": "P2/c", "property": "electric field gradients and quadrupole couplings", "method": {"name": "r²SCAN+U (U = 3 eV on Cu)", "program": "dft", "known_error": "In our tests on 74 crystals, none a known magnet or with a U, 83 quadrupole couplings lay typically 10% from the measured ones, but small ones can be far off, and in four salts with nearly degenerate d orbitals Fe's Mössbauer splittings were mostly 1.6 to 3 times too large."}, "notes": ["The gradients are for atoms at rest. Vzz is the tensor's principal value of largest size. A coupling is the size of eQVzz/h, for the isotope's tabulated quadrupole moment Q (Stone, IAEA, INDC(NDS)-0833, 2021). A site's number counts its element's sites in the structure's order.", "The gradients are those of the magnetic state, whose order, uneven filling of the orbitals or slight distortion can give a site a gradient or an asymmetry that the structure's symmetry forbids. Where it makes a site's atoms differ, the largest is given. An NQR line leaves out the hyperfine field of that order, which would split it.", "Our tests had no ²H. Where water or a CH₃, NH₃ or NH₄ group turns, a measured coupling is an average, and can be far smaller.", "The remaining notes are on the crystal's structure and ground state.", "In our tests on ten oxides and oxychlorides of divalent Cu, the gap in r²SCAN with a U missed measured ones by 0.4 eV on average, and was from 1.0 too narrow to 0.4 too wide.", "r²SCAN+U can choose the wrong magnetic order, or give one to a crystal that really has none."], "caution": "Some of these results are doubtful; see the notes after them.", "values": {"sites": {"Sr": {"Vzz_1e21_V_per_m2": 6.38, "asymmetry": 0.5, "isotope": "87Sr", "quadrupole_coupling_size_MHz": 47.0, "highest_NQR_line_MHz": 7.68}, "Cu": {"Vzz_1e21_V_per_m2": -6.63, "asymmetry": 0.26, "Vzz_axis": "at 89° to its shortest bond (to O)", "isotope": "63Cu", "quadrupole_coupling_size_MHz": 35.3, "highest_NQR_line_MHz": 17.8}, "O1": {"Vzz_1e21_V_per_m2": -12.0, "asymmetry": 0.93, "isotope": "17O", "quadrupole_coupling_size_MHz": 7.44, "highest_NQR_line_MHz": 1.99}, "O2": {"Vzz_1e21_V_per_m2": 11.4, "asymmetry": 0.63, "isotope": "17O", "quadrupole_coupling_size_MHz": 7.08, "highest_NQR_line_MHz": 1.99}, "O3": {"Vzz_1e21_V_per_m2": 11.6, "asymmetry": 0.57, "isotope": "17O", "quadrupole_coupling_size_MHz": 7.19, "highest_NQR_line_MHz": 2.04}, "H1": {"Vzz_1e21_V_per_m2": 4.23, "asymmetry": 0.05, "isotope": "2H", "quadrupole_coupling_size_MHz": 0.292, "highest_NQR_line_MHz": 0.223}, "H2": {"Vzz_1e21_V_per_m2": 4.44, "asymmetry": 0.03, "isotope": "2H", "quadrupole_coupling_size_MHz": 0.307, "highest_NQR_line_MHz": 0.233}, "H3": {"Vzz_1e21_V_per_m2": 3.18, "asymmetry": 0.11, "isotope": "2H", "quadrupole_coupling_size_MHz": 0.22, "highest_NQR_line_MHz": 0.171}}}, "structure": {"cell": {"a": 5.371, "b": 6.23, "c": 7.908, "beta": 108.05}, "sites": [["Sr", "2e", 0, 0.4512, 0.25], ["Cu", "2a", 0, 0, 0], ["O", "2f", 0.5, 0.6156, 0.25], ["O", "4g", 0.1538, 0.2793, 0.0029], ["O", "4g", 0.2822, 0.1535, 0.4438], ["H", "4g", 0.3416, 0.2679, 0.0311], ["H", "4g", 0.3715, 0.0475, 0.3953], ["H", "4g", 0.433, 0.29, 0.6457]], "relaxed_in": "r²SCAN+U (U = 3 eV on Cu)", "starting_structure": "a calculated one from the Materials Project"}, "ground_state": {"method": "r²SCAN+U", "program": "dft", "energy_above_hull_meV_per_atom": 7, "magnetic_order": "ferromagnetic", "kind_of_order_is_decided_in_this_method": false}, "notes_on_the_results": {"notes": ["By Löwdin's projections, Cu's d orbitals hold 9.28 electrons, and dxy + dx²−y² − (dxz + dyz)/2 − dz² is −0.61, with z along the axis of Vzz. These counts move charge from anions to cations, so they compare only between sites with like neighbours, and to about 0.03 electron. A positive imbalance makes Vzz more positive, but uneven p orbitals, which aren't counted, often outweigh it.", "Where the asymmetry is near 1, Vzz's sign and axis say little.", "The remaining notes are on the crystal's structure and ground state.", "The magnetic order is undecided, since the lowest states are too close to rank with confidence.", "The gap depends on the order: in r²SCAN+U and on the same k-points, another state, with opposed spins and no net moment, has a gap that is 0.13 eV wider.", "The electrons with a U may settle in several states, and this is the lowest that a search found in this cell."]}, "run_times": {"this_property": ["r²SCAN+U single point with electric field gradients (26 atoms, 144 k-points, spin-polarised): 24 s on 16 vCPUs (AMD EPYC).", "r²SCAN+U single point (26 atoms, 144 k-points, spin-polarised): 31 s on 16 vCPUs (AMD EPYC).", "Together these used 15 vCPU-minutes."]}}